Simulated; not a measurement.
{"formula": "Ga3AlO6", "space_group": "R-3", "property": "a calculation that gave no result", "of": {"calculation": "a search for hops in a learned potential", "settings": {"ion": "Al", "by": "interstitial"}}, "method": {"name": "a search for hops in a learned potential, for the crystal as relaxed in r²SCAN", "program": "UPET 0.3.1, and the DFT code"}, "notes": ["The remaining notes are on the crystal's structure and ground state.", "The gap in r²SCAN is typically 20 to 30% too narrow, by our tests."], "structure": {"cell": {"a": 4.929, "c": 26.675}, "sites": [["Ga", "6c", 0, 0, 0.0737], ["Ga", "6c", 0, 0, 0.1784], ["Ga", "6c", 0, 0, 0.3213], ["Al", "6c", 0, 0, 0.4258], ["O", "18f", 0.001, 0.2994, 0.3759], ["O", "18f", 0.0109, 0.6955, 0.1246]], "relaxed_in": "r²SCAN", "starting_structure": "an ordered model of a disordered alloy, made by putting other elements into a structure from the Materials Project or the Crystallography Open Database and relaxing it with the learned potential PET-OMat"}, "ground_state": {"method": "r²SCAN", "program": "dft", "energy_above_hull_meV_per_atom": 21, "magnetic_order": "none"}, "notes_on_the_results": {"notes": ["No barrier is given for interstitial Al, since the search in the learned potential failed to reach the saddle of a hop that may decide the barrier, and a second search, in PET-OMat, gave no sound path either. So DFT had no sound path to calculate. The search ran in the learned potential PET-MAD, in a supercell of 80 atoms that repeats every 9.9 Å, with the crystal's lattice held. The interstitial and its saddles were then relaxed again in a cell of 320 atoms (14.4 Å), whose energies are given. The potential has no notion of charge. The interstitial can rest in several forms. Form A is at (0.33, 0.67, 0.17), with 6 O at 1.88 Å and 2 Al at 2.38 Å. Form B, which is 0.89 eV higher, is at (0.67, 0.33, 0.08), with 6 O at 1.89 Å and 2 Ga at 2.37 Å. Form C, which is 0.90 eV higher, is at (0.67, 0.33, 0.33), with 6 O at 1.90 Å and 2 Ga at 2.41 Å. Form D, which is 3.32 eV higher, is at (0.04, 0.38, 0.15), with 4 O at 1.71 to 1.79 Å and 3 Ga at 2.36 to 2.76 Å. Energies are counted from the interstitial's lowest form. The interstitial's lowest hops are one from form B to form B, of 4.93 Å along a, with its saddle at 3.31 eV (5.45 in the smaller cell); one from form B to form D, in which 2 atoms move, but not in step, by 2.85 and 2.05 Å, at 3.35 eV; one from form A to form D, of 1.52 Å, at 3.35 eV; one from form B to form D, in which 2 atoms move, but not in step, by 2.87 and 2.85 Å, at 3.35 eV; one from form D to form D, of 3.07 Å in the ab plane, at 3.43 eV. Of 33 candidate hops, 9 were followed to a saddle. As the potential relaxes them, without DFT, the hops that it followed to a saddle cross the crystal in the ab plane at 3.31 eV, which is at best an upper limit. That figure doesn't count as a value. Halfway along, and roughly relaxed by the potential in the smaller cell, one hop whose saddle wasn't reached lies at 1.29 eV. The search broke down there, so that is no result. Its band had its highest image at 28.48 eV when given up, which is no result either. The search was then repeated with PET-OMat as the potential. As the potential relaxes them, without DFT, the hops that it followed to a saddle cross the crystal in the ab plane at 3.98 eV, which fails a check and may be far off. That figure doesn't count as a value. Halfway along, and roughly relaxed by the potential in the smaller cell, 2 hops whose saddles weren't reached lie at 1.05 eV and 2.34 eV. The search broke down there, so that is no result. Their bands had their highest images at 32.45 eV and 56.78 eV when given up, which is no result either. Every barrier, place, length and energy here, but the perfect crystal's, comes from structures that the learned potential relaxed and DFT didn't. Fixed settings of the search for hops, unless a run says otherwise: BFGS relaxes the defect's forms to 0.015 eV/Å or for 150 steps, whichever comes first. Each hop is first relaxed halfway along, in up to 5 of the roomiest ways past the atoms in between. Only hops that may bear on a barrier, and a few more, get a band, by one of those ways. Another way gets one only if its middle lies below that band's top, so a lower way can be missed. A band starts with 5 to 9 images between its ends, and has springs of 1 eV/Å² and the improved tangent. FIRE moves it to 0.3 eV/Å or for 25 steps, and then, with its top image climbing and looser limits for the others, to 0.04 eV/Å or for 80 steps. A band that passes a resting place is split there. A top image that hasn't settled is then moved on its own, by BFGS. A hop is given up if its ends relax to other places, if over 0.12 eV/Å is left on its top image, or if an atom jumps over 2.2 Å between images. In a larger cell BFGS relaxes each form and saddle to 0.01 eV/Å or for 110 steps, with a saddle kept from moving along its band. Any band still running 120 minutes into the search is stopped, and so is any relaxation at 180 minutes. Within one search, any second potential only recalculates the energies, with no atom moved, and its figures aren't given here."]}, "run_times": {"this_calculation": ["The learned potential PET-MAD, relaxations and nudged elastic bands for an interstitial's hops, then single points of the smaller cell in PET-OMat (81 atoms, at least 9 paths, minima and saddles relaxed again with 321 atoms): 2.1 h on 16 vCPUs (Intel Xeon).", "The learned potential PET-OMat, relaxations and nudged elastic bands for an interstitial's hops, then single points of the smaller cell in PET-MAD (81 atoms, at least 3 paths, minima and saddles relaxed again with 321 atoms): 79 min on 16 vCPUs (Intel Xeon).", "Together these used 54 vCPU-hours."]}}